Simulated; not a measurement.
{"formula": "CsBiSeS", "space_group": "R3m", "property": "effective masses", "method": {"name": "r²SCAN+rVV10 without spin–orbit coupling or phonons, as the bare bands' conductivity masses, averaged over each edge's carriers at 300 K", "program": "The DFT code and BoltzTraP2 26.3.1", "known_error": "Without spin–orbit coupling, masses in compounds of Tl, Pb, Bi, Po or At can be far off, and in our tests on two lead chalcogenides were about four times the measured ones or more."}, "notes": ["A carrier's mass is the harmonic mean over directions.", "The distance to the next band is the least at one k-point, among the states within 0.1 eV of the edge.", "Spin–orbit coupling on its heavy atoms can change the masses markedly.", "Coordinates of k are in the reciprocal axes of the conventional cell.", "The remaining notes are on the crystal's structure and ground state.", "Without spin–orbit coupling, the gap in r²SCAN+rVV10 of a compound of Pb, Bi or Po can be far wider than the real one, as it is in PbTe and Bi₂Te₃.", "With spin–orbit coupling a gap in r²SCAN+rVV10 is usually too narrow, so it needn't be nearer the real one than the gap without."], "structure": {"cell": {"a": 4.227, "c": 24.643}, "sites": [["Cs", "3a", 0, 0, 0], ["Bi", "3a", 0, 0, 0.4937], ["Se", "3a", 0, 0, 0.2276], ["S", "3a", 0, 0, 0.7654]], "relaxed_in": "r²SCAN+rVV10", "starting_structure": "a calculated one from the Open Quantum Materials Database"}, "values": {"electron_mass_mₑ": 0.25, "electron_masses_by_direction_mₑ": {"in the ab plane": 0.17, "along c": 1.4}, "electron_density_of_states_mass_mₑ": 0.33, "effective_density_of_conduction_states_at_300_K_per_cm3": 4.7e+18, "conduction_bottom_at": "zone-boundary point k = (0, 0, 1.5)", "distance_to_the_next_conduction_band_eV": 1.32, "hole_mass_mₑ": 1.0, "hole_masses_by_direction_mₑ": {"in the ab plane": 0.84, "along c": 1.9}, "hole_density_of_states_mass_mₑ": 5.2, "effective_density_of_valence_states_at_300_K_per_cm3": 3e+20, "valence_top_at": "near k = (0.23, 0.23, 1.5)", "distance_to_the_next_valence_band_eV": 0.47}, "ground_state": {"method": "r²SCAN+rVV10", "program": "dft", "energy_above_hull_meV_per_atom": 3, "magnetic_order": "none"}, "run_times": {"this_property": ["r²SCAN+rVV10 single point with band energies, 5 runs (4 atoms, 100 k-points): from 10 s (bands at 1 k-point) to 28 s (bands at 257 k-points) on 4 vCPUs (Intel Xeon), summing to 94 s.", "r²SCAN+rVV10 single point with band energies, 2 runs (4 atoms, 100 k-points, bands at 320 k-points): 8 to 11 s each on 16 vCPUs (Intel Xeon).", "BoltzTraP2, band interpolation and Boltzmann transport (4 atoms, 2 bands, 812 irreducible k-points): 35 s on 4 vCPUs (AMD EPYC).", "Together these used 14 vCPU-minutes."]}}